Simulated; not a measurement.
{"formula": "Sr2ScOsO6", "space_group": "P2_1/c", "property": "altermagnetism and spin splitting", "method": {"name": "r²SCAN", "program": "dft", "known_error": "Its classing of a given order agreed with a second analysis for all 137 antiferromagnets in our tests, and r²SCAN overstated the largest splitting by 40% in the one metal that we set against photoemission (Yang et al., arXiv:2405.12575)."}, "notes": ["The remaining notes are on the crystal's structure and ground state.", "The magnetic orders were compared without spin–orbit coupling, which is strong on Os, and can change which is lowest.", "r²SCAN can choose the wrong magnetic order, or give one to a crystal that really has none."], "caution": "Some of these results are doubtful; see the notes after them.", "values": {"is_altermagnet": true, "largest_spin_moment_within_a_sphere_μB": 1.32, "wave_type": "d", "mean_splitting_in_the_top_1_eV_of_filled_states_eV": 0.006, "mean_splitting_in_the_bottom_1_eV_of_empty_states_eV": 0.005, "largest_splitting_in_those_filled_states_eV": 0.038, "is_clearly_below_other_sorts_of_order": false, "best_other_order_less_best_altermagnet_meV_per_magnetic_atom": -3.0}, "measured": ["Measured: ordered moment 1.6 μB (powder, for Os, neutron diffraction)."], "structure": {"cell": {"a": 5.665, "b": 5.646, "c": 9.781, "beta": 125.31}, "sites": [["Sr", "4e", 0.253, 0.0157, 0.7504], ["Sc", "2a", 0, 0, 0], ["Os", "2d", 0.5, 0, 0.5], ["O", "4e", 0.2079, 0.0055, 0.2575], ["O", "4e", 0.2611, 0.7202, 0.0258], ["O", "4e", 0.3064, 0.2343, 0.0258]], "relaxed_in": "r²SCAN", "starting_structure": "a calculated one from the Open Quantum Materials Database"}, "ground_state": {"method": "r²SCAN", "program": "dft", "energy_above_hull_meV_per_atom": 0, "magnetic_order": "antiferromagnetic"}, "notes_on_the_results": {"notes": ["These values belong to the calculated collinear order, which may well not be the real one, and another order would have others. With no atom moved, an order that alternates from cell to cell lies 3 meV per Os lower than the order that the search found.", "In the calculated order, spins are opposed in 2/3 of the Os–Os pairs at 5.65 Å and in none at 7.98 Å. The real crystal's pattern can be another.", "It is an altermagnet, of d-wave type. No translation or inversion takes one spin's atoms to the other's, but a twofold screw rotation does. So the two spins' bands are split, with a sign that changes across two surfaces through Γ. Of the orders that were searched, the best that isn't an altermagnet lies within 1 meV per Os of it, which is too close to rank. That compares the best order of each sort on the structure and k-points of the search's rougher runs, and so leaves out what each gains by relaxing. The two oppose about the same shares of the near pairs of spins, so a list of orders by those shares may show them as one. An order that alternates from cell to cell is no altermagnet. For each of the 7 distinct ways to double the cell, the one that is most like this order was also run, with no atom moved from this order's own relaxed structure. The lowest of those, which alternates across the (110) planes, lies 3 meV per Os lower. The energy that is given for the best other order counts the lowest of the doubled cells too.", "The splittings leave out spin–orbit coupling, and are between each band and the same band of the other spin at its k-point. A mean splitting is over a mesh of 251 k-points that is skewed to keep off the planes where symmetry allows no splitting. The largest splitting found in the top 1 eV of the filled states is 0.038 eV, between −0.55 and −0.52 eV from the valence top, at a point near k = (0.35, 0.14, −0.69). Bands are paired in order of energy, which understates a splitting where they cross. Here k is in the reciprocal axes of the conventional cell. Spin–orbit coupling can quench or turn the moments of Os, so the real order is unsure.", "The remaining notes are on the crystal's structure and ground state.", "Without a U, the gap in r²SCAN of a compound with moments on an open d shell can be several times too narrow."]}, "run_times": {"this_property": ["r²SCAN single point with band energies (20 atoms, 150 k-points, bands at 125 k-points, spin-polarised): 60 s on 16 vCPUs (Intel Xeon).", "r²SCAN single point, 8 runs (spin-polarised): from 25 s (20 atoms, 96 k-points) to 68 s (40 atoms, 48 k-points) on 16 vCPUs (Intel Xeon), summing to 5.7 min.", "Together these used 1.8 vCPU-hours."]}}